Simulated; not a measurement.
{"formula": "Hg2Sb3Cl", "space_group": "C2/c", "property": "orbital make-up of the electronic states", "method": {"name": "r²SCAN+rVV10, with Löwdin's projections of the states", "program": "our DFT code", "known_error": "In our tests on 61 crystals, our DFT code and VASP agreed within 0.05 eV on a centre and 1 point on a share nine times in ten, but another choice of orbitals often changes a share by 10 to 60% of itself, and typically moves a centre by 0.1 eV, or by 0.3 for an early metal's d and 0.7 for a metal's p."}, "notes": ["Our DFT code projects the states on free atoms' orbitals, made orthogonal by Löwdin's method, and our own script averages over energy, so counts and shares are approximate.", "A shell's centre is the mean energy of the middle 80% of its filled states, over all its element's atoms, and its marks are the means around their 10% and 90% points. Its count includes its share of the bonds, so a formally empty shell has one too.", "Energies are from the valence-band top, and states are counted down to −17 eV. A shell may have gaps between its marks, so its centre is a mean and needn't be a level. Weight in a distant band can pull a mark far out, and the centre too.", "The shares of the highest filled and the lowest empty state are means over any states that are degenerate with them. Those within 0.3 eV can differ, since a flatter band nearby can outweigh that state.", "The rest of the states lies in shells that aren't named, such as most elements' outer s, or in no orbital, as between the atoms. Most metals' empty p shells aren't projected on, so their neighbours' counts and shares take in part of that weight.", "These states are calculated without spin–orbit coupling, which would split Hg 5d and Sb 5p.", "The remaining notes are on the crystal's structure and ground state.", "Without spin–orbit coupling, a narrow gap in r²SCAN+rVV10 of a compound of Sb, Te, Hg or Tl can be too wide as well as too narrow."], "structure": {"cell": {"a": 7.982, "b": 10.436, "c": 9.075, "beta": 103.58}, "sites": [["Hg", "8f", 0.2281, 0.1461, 0.1491], ["Sb", "4e", 0, 0.297, 0.25], ["Sb", "8f", 0.1648, 0.4493, 0.4989], ["Cl", "4e", 0, 0.8295, 0.25]], "relaxed_in": "r²SCAN+rVV10", "starting_structure": "a calculated one, made by putting other elements into a structure from the Materials Project or the Crystallography Open Database and relaxing it with the learned potential PET-OMat"}, "values": {"filled_shells": {"Hg 5d": {"electrons_per_atom": 9.9, "centre_eV": -6.71, "lower_mark_eV": -7.3, "upper_mark_eV": -6.2}, "Sb 5s": {"electrons_per_atom": 1.8, "centre_eV": -8.93, "lower_mark_eV": -11.3, "upper_mark_eV": -3.8}, "Sb 5p": {"electrons_per_atom": 3.4, "centre_eV": -2.55, "lower_mark_eV": null, "upper_mark_eV": -0.6}, "Cl 3p": {"electrons_per_atom": 5.7, "centre_eV": -2.33, "lower_mark_eV": -4.2, "upper_mark_eV": -1.4}}, "shares_within_0.3_eV_of_the_valence_band_top_percent": {"Sb 5p": 83, "Cl 3p": 4, "Sb 5s": 3, "Hg 5d": 2, "the rest": 8}, "shares_within_0.3_eV_of_the_conduction_band_bottom_percent": {"Sb 5p": 53, "Sb 5s": 16, "Cl 3p": 3, "Hg 5d": 2, "the rest": 26}, "shares_of_the_highest_filled_state_percent": {"Sb 5p": 85, "Cl 3p": 5, "Hg 5d": 2, "the rest": 7}, "shares_of_the_lowest_empty_state_percent": {"Sb 5p": 58, "Sb 5s": 13, "Cl 3p": 2, "Hg 5d": 2, "the rest": 25}}, "ground_state": {"method": "r²SCAN+rVV10", "program": "our DFT code", "energy_above_hull_meV_per_atom": 15, "magnetic_order": "none"}, "notes_on_the_results": {"notes": ["Part of Sb 5p lies far down, among the s bands, which pull its lower mark down to −7.0 eV, so that isn't given as a value."]}, "run_times": {"this_property": ["Our DFT code, r²SCAN+rVV10 single point with density of states (12 atoms, 100 k-points, 567-point k-mesh for the density of states): 53 s on 16 vCPUs (Intel Xeon)."]}}